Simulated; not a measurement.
{"formula": "Cd4Al6MoO16", "space_group": "I-43m", "property": "Seebeck coefficient against doping and temperature", "of": {"carriers": "electrons"}, "method": {"name": "Boltzmann equation at a constant relaxation time, on r²SCAN's bands with spin–orbit coupling", "program": "The DFT code and BoltzTraP2 26.3.1", "known_error": "In our only tests with gaps over 1 eV in r²SCAN, on three oxides and TiCoSb, whose gaps reach 2.2 eV, it fell short of all 14 measured coefficients, typically by a third."}, "notes": ["BoltzTraP2 interpolated the bands from 29 k-points that symmetry leaves distinct, and misses further points near the edges by about 4 meV.", "Each mass is that of one parabolic band with as many electrons and the same conductivity or Seebeck coefficient.", "While one sign of carrier conducts, the coefficient depends on how the relaxation time changes with energy, and not on its length. The second set of values has scattering in proportion to the density of states, which in doped crystals missed measurements by more, nearly always falling short, and sometimes had the wrong sign.", "The highest power factor is sought among the dopings of 10¹⁷ to 10²¹ per cm³ that give the coefficient the carriers' own sign, and leave the Fermi level within 0.5 eV of the gap.", "Doping only moves the Fermi level in the static crystal's bands, which is crude at 10²¹ per cm³. Phonon drag and polarons are left out, and whether the crystal can be so doped or so heated isn't calculated.", "The remaining notes are on the crystal's structure and ground state.", "In a wide-gap oxide of Ti, V, Nb, Ta, Mo or W, the gap in r²SCAN is typically 0 to 15% below the measured edge of absorption, by our tests."], "caution": "Some of these results are doubtful; see the notes after them.", "values": {"net_doping_per_cm3": [1e+18, 1e+19, 1e+20, 1e+21], "seebeck_coefficient_microvolt_per_K": {"300 K": [-409, -218, -71, null], "600 K": [-499, -304, -128, null], "900 K": [-553, -356, -171, null]}, "seebeck_coefficient_with_scattering_by_density_of_states_microvolt_per_K": {"300 K": [-360, -175, -47, null], "600 K": [-451, -257, -91, null], "900 K": [-503, -307, -128, null]}, "conductivity_over_relaxation_time_1e18_per_ohm_m_s": {"300 K": [0.053, 0.53, 5.1, null], "600 K": [0.052, 0.52, 5.1, null], "900 K": [0.051, 0.51, 4.9, null]}, "fermi_level_above_the_conduction_band_bottom_eV": {"300 K": [-0.06, 0.01, 0.14, null], "600 K": [-0.17, -0.04, 0.13, null], "900 K": [-0.3, -0.12, 0.1, null]}, "conductivity_mass_in_electron_masses": {"300 K": [0.53, 0.53, 0.55, null], "600 K": [0.54, 0.54, 0.56, null], "900 K": [0.56, 0.56, 0.57, null]}, "seebeck_mass_in_electron_masses": {"300 K": [0.52, 0.52, 0.53, null], "600 K": [0.52, 0.52, 0.53, null], "900 K": [0.53, 0.53, 0.53, null]}, "highest_power_factor_over_relaxation_time_1e10_W_per_m_K2_s": {"300 K": 3.0, "600 K": 8.3, "900 K": 15}, "doping_at_that_power_factor_per_cm3": {"300 K": 3e+19, "600 K": 9e+19, "900 K": 2e+20}, "seebeck_coefficient_at_that_power_factor_microvolt_per_K": {"300 K": -129, "600 K": -136, "900 K": -134}, "gap_of_these_bands_eV": 3.65}, "structure": {"cell": {"a": 9.209}, "sites": [["Cd", "8c", 0.2504, 0.2504, 0.2504], ["Al", "12d", 0.25, 0.5, 0], ["Mo", "2a", 0, 0, 0], ["O", "8c", 0.1105, 0.1105, 0.1105], ["O", "24g", 0.1444, 0.1444, 0.5658]], "relaxed_in": "r²SCAN", "starting_structure": "a calculated one from the Materials Cloud three-dimensional crystals database, as copied in the data set Massive Atomic Diversity"}, "ground_state": {"method": "r²SCAN", "program": "dft", "energy_above_hull_meV_per_atom": 39, "magnetic_order": "none"}, "notes_on_the_results": {"notes": ["The bands have a gap of 3.65 eV, against a gap of 3.65 eV without spin–orbit coupling.", "Within 0.3 eV of their bottom, the conduction bands have minima at Γ (one valley).", "A null Seebeck coefficient at one doping is where the Fermi level would lie over 0.5 eV beyond the gap, which wasn't calculated."]}, "run_times": {"this_property": ["r²SCAN+SOC single point with band energies, 3 runs (27 atoms, 3×3×3 k-mesh): from 12 s (bands at 8 k-points) to 89 s (bands at 39 k-points) on 16 vCPUs, summing to 2.5 min.", "BoltzTraP2, band interpolation and Boltzmann transport (27 atoms, 50 bands, 29 irreducible k-points): 8 s on 4 vCPUs (Intel Xeon).", "BoltzTraP2, band interpolation and search for valleys (27 atoms, 50 bands, 29 irreducible k-points): 3 s on 4 vCPUs (Intel Xeon).", "Together these used 41 vCPU-minutes."]}}